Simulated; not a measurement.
{"formula": "GeSb4Te7", "space_group": "P-3m1", "property": "orbital make-up of the electronic states", "method": {"name": "r²SCAN+rVV10, with Löwdin's projections of the states", "program": "our DFT code", "known_error": "In our tests on 61 crystals, our DFT code and VASP agreed within 0.05 eV on a centre and 1 point on a share nine times in ten, but another choice of orbitals often changes a share by 10 to 60% of itself, and typically moves a centre by 0.1 eV, or by 0.3 for an early metal's d and 0.7 for a metal's p."}, "notes": ["Our DFT code projects the states on free atoms' orbitals, made orthogonal by Löwdin's method, and our own script averages over energy, so counts and shares are approximate.", "A shell's centre is the mean energy of the middle 80% of its filled states, over all its element's atoms, and its marks are the means around their 10% and 90% points. Its count includes its share of the bonds, so a formally empty shell has one too.", "Energies are from the valence-band top, and states are counted down to −17 eV. A shell may have gaps between its marks, so its centre is a mean and needn't be a level. Weight in a distant band can pull a mark far out, and the centre too.", "The shares of the highest filled and the lowest empty state are means over any states that are degenerate with them. Those within 0.3 eV can differ, since a flatter band nearby can outweigh that state.", "The rest of the states lies in shells that aren't named, such as most elements' outer s, or in no orbital, as between the atoms.", "These states are calculated without spin–orbit coupling, which would split Sb 5p and Te 5p, and could mix or swap the make-up of the band edges.", "The remaining notes are on the crystal's structure and ground state.", "Without spin–orbit coupling, a narrow gap in r²SCAN+rVV10 of a compound of Sb, Te, Hg or Tl can be too wide as well as too narrow.", "With spin–orbit coupling a gap in r²SCAN+rVV10 is usually too narrow, so it needn't be nearer the real one than the gap without."], "structure": {"cell": {"a": 4.269, "c": 24.073}, "sites": [["Ge", "1a", 0, 0, 0], ["Sb", "2d", "1/3", "2/3", 0.1527], ["Sb", "2d", "1/3", "2/3", 0.4176], ["Te", "1b", 0, 0, 0.5], ["Te", "2c", 0, 0, 0.2233], ["Te", "2d", "1/3", "2/3", 0.6532], ["Te", "2d", "1/3", "2/3", 0.9306]], "relaxed_in": "r²SCAN+rVV10", "starting_structure": "a calculated one from the Materials Project"}, "values": {"filled_shells": {"Ge 4s": {"electrons_per_atom": 1.9, "centre_eV": -7.58, "lower_mark_eV": -11.3, "upper_mark_eV": -1.4}, "Ge 4p": {"electrons_per_atom": 2.2, "centre_eV": null, "lower_mark_eV": null, "upper_mark_eV": -1.8}, "Sb 5s": {"electrons_per_atom": 1.9, "centre_eV": -9.24, "lower_mark_eV": -12.7, "upper_mark_eV": -2.3}, "Sb 5p": {"electrons_per_atom": 2.8, "centre_eV": null, "lower_mark_eV": null, "upper_mark_eV": -2.2}, "Te 5s": {"electrons_per_atom": 1.9, "centre_eV": -11.46, "lower_mark_eV": -12.9, "upper_mark_eV": -7.1}, "Te 5p": {"electrons_per_atom": 4.2, "centre_eV": -2.98, "lower_mark_eV": -6.4, "upper_mark_eV": -1.0}}, "shares_within_0.3_eV_of_the_valence_band_top_percent": {"Te 5p": 71, "Sb 5s": 14, "Sb 5p": 7, "Te 5s": 2, "Ge 4s": 2, "Ge 4p": 2, "the rest": 3}, "shares_within_0.3_eV_of_the_conduction_band_bottom_percent": {"Sb 5p": 52, "Te 5p": 24, "Ge 4p": 14, "Te 5s": 5, "Sb 5s": 1, "the rest": 4}, "shares_of_the_highest_filled_state_percent": {"Te 5p": 74, "Sb 5s": 18, "Ge 4s": 2, "the rest": 5}, "shares_of_the_lowest_empty_state_percent": {"Sb 5p": 60, "Ge 4p": 14, "Te 5p": 12, "Te 5s": 11, "Sb 5s": 1, "the rest": 4}}, "ground_state": {"method": "r²SCAN+rVV10", "program": "our DFT code", "energy_above_hull_meV_per_atom": 2, "magnetic_order": "none"}, "notes_on_the_results": {"notes": ["Part of Ge 4p lies far down, among the s bands, which pull its lower mark down to −10.9 eV, and can pull its centre too, which comes out at −4.11 eV, so neither is given as a value.", "Part of Sb 5p lies far down, among the s bands, which pull its lower mark down to −9.6 eV, and can pull its centre too, which comes out at −4.20 eV, so neither is given as a value."]}, "run_times": {"this_property": ["Our DFT code, r²SCAN+rVV10 single point with density of states (12 atoms, 192 k-points, 675-point k-mesh for the density of states): 30 s on 16 vCPUs (Intel Xeon)."]}}